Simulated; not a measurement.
{"formula": "Y3Ag2Zn7", "space_group": "R-3m", "property": "Bader charges", "method": {"name": "r²SCAN, with Bader's analysis of the density", "program": "our DFT code", "known_error": "In our tests on over 100 crystals, our DFT code's and VASP's mean charges of an element differed by 0.01 e in the median, and by about 0.3 e at most, in perchlorates, where our DFT code's match a calculation with all the electrons."}, "notes": ["Sites are numbered by element in the order of the structure's list, and are given only where an element's atoms differ by 0.05 e or more.", "A Bader charge is not an oxidation state: in a salt it's usually smaller, and in an alloy it also counts how the atoms share the space.", "Our own script averages the atoms' charges, and gives any maximum of the density on a bond between two like atoms of a non-metal or metalloid to those atoms.", "Electrons between the atoms, as in an electride, count as an atom's unless the density has a maximum there."], "structure": {"cell": {"a": 5.411, "c": 26.126}, "sites": [["Y", "3a", 0, 0, 0], ["Y", "6c", 0, 0, 0.1411], ["Ag", "6c", 0, 0, 0.3348], ["Zn", "3b", 0, 0, 0.5], ["Zn", "18h", 0.1636, 0.8364, 0.2489]], "relaxed_in": "r²SCAN", "starting_structure": "a calculated one from the Alexandria database"}, "values": {"mean_charges_e": {"Y": 1.57, "Ag": -0.62, "Zn": -0.5}, "charges_of_unlike_sites_e": {"Y1": 1.68, "Y2": 1.51, "Zn1": -0.66, "Zn2": -0.47}, "mean_basin_volumes_Å3": {"Y": 16.9, "Ag": 20.5, "Zn": 18.5}}, "ground_state": {"method": "r²SCAN", "program": "our DFT code", "energy_above_hull_meV_per_atom": 49, "magnetic_order": "none"}, "run_times": {"this_property": ["Our DFT code, r²SCAN single point with Bader charges (12 atoms, 500 k-points): 33 s on 4 vCPUs (AMD EPYC)."]}}